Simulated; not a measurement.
{"film": "TaSi2", "face": "TaSi₂(10-12)", "precursor": "TaCl5", "co_reactants": ["SiH2Cl2"], "about": "A calculated cycle of thermal atomic layer deposition (ALD), in growth on one face of the film itself, so it says nothing of nucleation on another material. Its values are calculated, and use a measurement only where they say so. The precursor and the process may never have been tried, and volatility wasn't calculated. * marks an adsorbed species, (g) a gas and (s) a solid. Formulas show which atoms are joined, and no multiple bonds.", "caveat": "In rev-vdW-DF2's tests of this slab with Cl, CO and an adatom, a finer k-mesh than the energies' moved an energy of adsorption by up to 0.009 eV (0.6%), a wider cell (where the site was the same) by 0.01 eV (0.7%), and more held layers by 0.06 eV (3.8%), where the percentages are of those energies' mean size.", "series": ["Thermal ALD on TaSi₂(10-12) with SiH2Cl2, in which the metal's precursor changes", "Thermal ALD on TaSi₂(10-12) from TaCl5, in which the co-reactant changes", "Thermal ALD from TaCl5 and SiH2Cl2, in which the film or its face changes"], "conditions": "TaCl5 at 10 Pa for 2 s, then SiH2Cl2 at 100 Pa for 10 s, each followed by 5 s in vacuum.", "method": {"slab": "The slab was cut from the crystal at rev-vdW-DF2's lattice (a = 4.800, c = 6.586 Å), and is 7.6 Å thick, with its lowest 52% of atoms held and Si outermost. In rev-vdW-DF2 it had the lowest surface energy of 24 endings of 6 low-index faces that aren't polar, each in its smallest cell, at chemical potentials midway between those of the film's equilibria with its two neighbouring solids.", "dft": "Plane-wave PAW DFT in our DFT code. Each adsorbed fragment and each step was calculated alone on a slab about 11 to 14 Å wide. Learned potentials proposed poses and paths, and rev-vdW-DF2 gave the structures and the adsorbates' harmonic vibrations. r²SCAN+rVV10, optB88-vdW and RPBE are single points on those. optB88-vdW is close kin to rev-vdW-DF2, so their agreement shows little. RPBE has no dispersion, and can leave a molecule unbound on those structures, which acts as a false barrier to its landing, so its kinetics means little for bulky precursors.", "network": "The steps were listed by rule: the loss of each ligand, the scissions of small fragments, chosen transfers of H and of ligands, and the ways to volatile products. A step outside that list may be faster. A metal complex or silane that any of our cycles doses is taken only in the pose in which it lands, even where a step makes it on the face. Some have a form that is lower by 0.2 to about 2 eV, so such a step can be far too slow.", "rates": "Harmonic transition-state theory, on the adsorbates' own modes less a saddle's lowest, with those under 50 cm⁻¹ raised to that, and ideal gases with their full entropy. There's no tunnelling, and equivalent paths count once. Diffusion and a molecule's landing in its adsorbed state are assumed to have no barrier. An atom joins or leaves a solid, with no barrier, as a bare adatom. On a flat face a lone one usually lies well above the solid, so the last ligand may leave more easily at a real step or island. A metal atom can also do so with one of the face's O, as at a kink, and in a further run with one halogen. Either can give etching, which may or may not be real. Where DFT's layers of a compound film's own elements, or of Al or Zn, gather into islands, atoms also pass straight between those and the solids, which can speed etching as well as growth, though a step's values are a lone adatom's. Other atoms first have to leave theirs.", "simulation": "Our own mean-field rate equations, with 15 sites a nm² and nothing fitted to measurements, ran from the clean face for up to 100 cycles. Residues can go on building up for thousands, so even a growth that isn't marked as still changing may later fall, or stop. By-products never return, one with a metal, Si or B but no C or H leaves no faster than its vapour pressure in that functional allows (where it isn't also a reactant, and the calculated solids and 100 Pa of O2 can make it up; RPBE's is often many powers of ten above the others', and can give false etching), and the face keeps its structure. In a cycle, residues stay on top and block the face, and a solid that their chemical potentials favour is only noted. The precursor was also run by itself, on the steps that all its cycles on this face share, and once more with its metal's carbides, nitrides, oxides and phosphides free to grow and one atomic layer of the film within reach. Any carbon of its own can also become graphite, with no barrier, in a third such run, and in no other. In those three its own O, and its N except on a nitride, are crowded as its other fragments are. No other solid has a surface of its own, so the model can miss the growth of an oxide that ends a real window. The cycles ended sooner only where they repeated exactly, or were very slow to integrate. Any others are marked as still changing if their deposit varied by over 5% plus 0.005 atoms a nm² in the last 30, unless they swing. A swing's mean can depend on the time steps. The metal and each calculated compound of the film's two elements can grow, with no barrier to nucleation or to mixing, though a bare metal atom reaches a compound only through its pure solid, and one atomic layer of the earlier film can react in each cycle, or in the whole of a reactant's run by itself. Many windows rest on that depth. Si or B that nothing takes up stays adsorbed, so its dose limits itself by assumption. Bare foreign adatoms that are under 1e-20 a site name no solid, unless the face also holds islands of them, or bare carbon chains.", "crowding": "A fragment's binding weakens as in DFT's layers of it, or of one with the same two or more atoms other than H, and steeply beyond the densest, which a small cell can make too sharp for a large ligand. Any other, and NH3, is raised by the layer's spreading pressure times its van der Waals footprint, and if it's volatile by at most its binding. Any attraction in DFT's layers is left out, unless single atoms gather into islands. A gas with a calculated vapour pressure counts as volatile above 1e-4 Pa, a sharp switch that can itself start or stop the growth. Only this cycle's own layers lend their curves, so another cycle on this face may crowd the same fragment differently. A molecule that may lie on top of the layer takes almost no room, so one that evaporates slowly can pile up past a layer. A metal complex's saddle is raised as its reactants are, and any other by the mean of its two sides. There are no hydrogen bonds between unlike species, so NH3 and H2O are hindered too much. In 5678 of our rev-vdW-DF2 calculations of a fragment or a saddle in a layer of another, made after this rule was chosen, the mean rise was 0.52 eV, and 0.80 eV by this rule, whose mean error was 0.50 eV (77% of the rises' mean size). 40% of those layers were of O, CO, Cl or F, and 75% on pure metals. A full layer can jam, since a step's products need their whole size in it, which can give a false lack of growth. Growth can be very sensitive to those sizes: making one residue 7% smaller cut one cycle's a hundredfold, and giving fragments that differ only in H their own sizes, in place of one, moved some onsets by over 200 K, in several functionals alike. The model also assumes that H crowds only H, that bare metal atoms crowd only each other, that a co-reactant's own O, N, halogen, Si, B, Al or Zn species crowd only each other (but for O beside a halide or oxide precursor), and that all the rest crowd each other. In DFT's layers those groups do crowd each other. The assumption stands in for a real layer's defects and for reactions on top of it, so the groups' amounts can add up to more than a real face holds. One further run has a single group."}, "checks_against_measurements": ["This model missed our pass mark against published processes (70% of each outcome right, and temperatures within 50 K, better than guessing their median and 75% in order). So did an earlier version, whose cases guided its changes. It ran at its own doses, on flat faces, and is fitted to no case, but wasn't built blind to any. Growth counted, self-limited or not, at any temperature that the paper tried, unless one foreign solid stayed favoured. The figures are rev-vdW-DF2's. Its new cases are too few for a pass. Of 6 processes that grew the metal, it grew it in 3, but all of those are just old cases with one more dose. In 6 that grew an oxide or a nitride, it grew no metal, but nothing else either. For 7 precursors, its temperatures of decomposition were a mean 219 K from the published ones (42% of the absolute temperature; +162 K with its sign), or 120 K (23%; +40 K) if their carbon can become graphite, against 85 K for guessing their median. Many of the published ones are only upper bounds, and one is disputed. On the old cases, which are no test of the changes, it grew the metal in 19 of the 24 that did (RPBE in 4, and rev-vdW-DF2 in 2 if every adsorbate crowds every other), and wrongly in 3 of the 11 that didn't. It was off by 78 K (16%; +58 K) in 18 lowest reported temperatures of growth, against 47 K for guessing, and by 267 K (50%; +255 K) in 8 of decomposition, or 126 K (24%; +37 K) with graphite, against 86 K. Temperatures outside 50 to 650 °C count as those ends, and without graphite 9 of the 15 precursors didn't decompose below 650 °C. Most of the processes that grew the metal burn the ligands of Ru, Rh or Ir, and none confirms the model's growth from a chloride, or of a silicide or an aluminide.", "Against the tabulated enthalpies of 26 whole reactions of 12 precursors (halides, carbonyls and RuO₄), for each molecule of precursor, the mean absolute error was 1.57 eV (47% of the mean size) in rev-vdW-DF2, 1.59 (47%) in r²SCAN+rVV10, 1.94 (57%) in optB88-vdW and 1.76 (52%) in RPBE. Every one was too far uphill in every method, so the methods' spread doesn't show this error. VASP repeated three of them in all but RPBE, and was a further 0.05 to 0.36 eV uphill (2% to 13% of the error). In rev-vdW-DF2, 93 differences between them of over 0.3 eV (5.1 on average) were 15% off, and 95% had the right sign. So rev-vdW-DF2 missed our pass mark (0.5 eV and 15%). For 3 that burn two precursors' ligands, the mean absolute error was 5.53 eV (8.9% of the mean size) in rev-vdW-DF2, 4.46 (7.1%) in r²SCAN+rVV10, 5.67 (9.1%) in optB88-vdW and 4.88 (7.8%) in RPBE. So rev-vdW-DF2 missed our pass mark (the same).", "Against 15 barriers of small molecules on Ru, Rh, Ir and NiAl, derived from measurements (three are those of functionals that match molecular beams, one of them RPBE), the mean absolute error was 0.41 eV (46% of the mean size) in rev-vdW-DF2, 0.50 (55%) in r²SCAN+rVV10, 0.35 (39%) in optB88-vdW and 0.16 (18%) in RPBE. On average rev-vdW-DF2 put the 7 from the gas 0.56 eV (77%) too low, the 5 splittings on the surface 0.29 eV (31%) too low and the 3 recombinations 0.28 eV (22%) too high. In rev-vdW-DF2, 29 differences between them of over 0.2 eV (0.87 on average) were 58% off, and 86% had the right sign. So rev-vdW-DF2 missed our pass mark (0.2 eV and 25%, with differences under 50% off and 85% right in sign). RPBE met it. Trends between faces are barely tested. No measured case had a halogen, a precursor or a large ligand, or was on Mo or a silicide.", "Against 9 binding energies of H, O and small molecules on Ru, Rh and Ir, derived from measurements, the mean absolute error was 0.33 eV (29% of the mean size) in rev-vdW-DF2, 0.49 (43%) in r²SCAN+rVV10, 0.33 (29%) in optB88-vdW and 0.29 (25%) in RPBE. In rev-vdW-DF2, all of them were too strong. RPBE's error is mostly that of NH₃ and two alkanes, which it binds too weakly or not at all. In rev-vdW-DF2, 7 differences between them of over 0.2 eV (0.61 on average) were 25% off, and 100% had the right sign. So rev-vdW-DF2 missed our pass mark (0.2 eV and 25%, with differences under 50% off and 85% right in sign). Trends between faces are barely tested. No measured case had a halogen, a precursor or a large ligand, or was on Mo or a compound."], "this_network": {"fragments": 26, "steps": {"with a saddle": 32, "with no saddle on their lowest proposed path": 1, "dropped, since a fragment of theirs falls apart by itself": 1}, "layers": 7}, "how_steps_are_given": "Each functional's list is the reaction energy and the barrier (electronic, in eV), and log10 of the rate constant per second at 200, 300 and 400 °C. All are for the bare face, and count from reactants that lie apart, so crowding changes them. A rate is the constant times each reactant's coverage, and a landing's is for one site at its dose's pressure. The bonds and the prefactor are rev-vdW-DF2's, and the prefactor goes with the electronic barrier at 300 °C. The lists of fastest steps rank only scissions, chosen transfers and desorption, and not additions or most other reverse steps, which may be faster.", "cycle": {"simulation": "rev-vdW-DF2's at 375 °C", "outcome": "self-limited growth", "its last cycle's balance for each Ta atom, to two figures, without traces but with side reactions, which an endless supply of gas can make huge": "9.4 TaCl5(g) + 5000 SiH2Cl2(g) → TaSi2(s) + 8.4 TaCl4(g) + 0.32 SiCl4(g) + 7.2 SiHCl3(g) + 5000 SiCl2(g) + 0.065 SiH3Cl(g) + 5000 H2(g) + 9.7 HCl(g)", "route": "One closed route along that cycle's net flows, for one unit of TaSi2. Others run beside it, so its net reaction needn't be the balance.", "net": {"reaction": "TaCl5(g) + 9/2 SiH2Cl2(g) → TaSi2(s) + 5/2 SiCl2(g) + 9 HCl(g)", "electronic energy, and free energy at 200, 300 and 400 °C with each gas at 1 bar, in eV": {"rev-vdW-DF2": [8.83, 4.77, 3.99, 3.2], "r²SCAN+rVV10": [10.06, 6.0, 5.21, 4.43], "optB88-vdW": [9.7, 5.65, 4.86, 4.08], "RPBE": [8.59, 4.54, 3.75, 2.96]}, "agreement": "The functionals agree on the sign at 300 °C, where they differ by up to 1.46 eV, or 33% of its mean size.", "by_other_methods": {"about": "Enthalpy at 298 K, partly from measurement. The gases and the solid's free atoms are in each method, in Gaussians, with rev-vdW-DF2's vibrations. The atoms condense by their elements' measured enthalpies of sublimation (CRC Handbook, 2000), and a compound forms from its elements in rev-vdW-DF2. It has no spin–orbit coupling, whose lowering of a heavy atom would put deposition further downhill. No rate or simulation uses it. Against the tabulated enthalpies of 12 reductions of gaseous halides and oxides by H₂, the mean absolute error was 0.46 eV (20% of the mean size) in ωB97M-V, 0.55 (23%) in ωB97M(2) and 0.35 (15%) in CCSD(T). So ωB97M-V missed our pass mark (0.5 eV and 15%). On the 26 reactions by which the slabs' methods were checked, the mean absolute error was 0.72 eV (21% of the mean size) in ωB97M-V, 0.85 (25%) in ωB97M(2) and 0.32 (9.4%) in CCSD(T). On the 3 that burn ligands, the mean absolute error was 1.68 eV (2.7% of the mean size) in ωB97M-V, 1.68 (2.7%) in ωB97M(2) and 0.32 (2.1%) in CCSD(T) (on the 1 that gave a value). No scored case had Rh or Ir.", "enthalpy_at_25_°C_eV": {"CCSD(T)": 8.48, "ωB97M-V": 8.34, "ωB97M(2)": 8.83}}}, "doses": [{"dose": "TaCl5", "sum": "3/7 TaSi2(s) + TaCl5(g) → 2/7 Ta5Si3(s) + 5 Cl*", "steps": [{"step": "TaCl5(g) → TaCl5*", "rev-vdW-DF2": [-1.81, 0.0, 3.6, 3.6, 3.6], "r²SCAN+rVV10": [-1.86, 0.0, 3.6, 3.6, 3.6], "optB88-vdW": [-1.66, 0.0, 3.6, 3.6, 3.6], "RPBE": [-0.06, 0.0, -2.0, -1.9, -1.7]}, {"step": "TaCl5* → TaCl4* + Cl*", "rev-vdW-DF2": [-0.42, 0.28, 10.2, 10.7, 11.0], "r²SCAN+rVV10": [-0.5, 0.27, 10.3, 10.8, 11.1], "optB88-vdW": [-0.37, 0.27, 10.3, 10.8, 11.1], "RPBE": [-0.42, 0.24, 10.6, 11.1, 11.4], "bonds_at_the_saddle": "Ta–Cl 3.15 Å", "log10_prefactor": 13.1}, {"step": "TaCl4* → TaCl3* + Cl*", "rev-vdW-DF2": [-0.72, 0.01, 12.3, 12.3, 12.3], "r²SCAN+rVV10": [-0.99, 0.01, 12.3, 12.3, 12.3], "optB88-vdW": [-0.76, 0.0, 12.5, 12.5, 12.5], "RPBE": [-0.76, 0.0, 12.7, 12.7, 12.6], "bonds_at_the_saddle": "Ta–Cl 3.14 Å", "log10_prefactor": 12.4}, {"step": "TaCl3* → TaCl2* + Cl*", "rev-vdW-DF2": [-0.04, 0.43, 8.3, 9.1, 9.6], "r²SCAN+rVV10": [0.01, 0.59, 6.5, 7.6, 8.4], "optB88-vdW": [0.02, 0.43, 8.2, 9.0, 9.6], "RPBE": [-0.12, 0.34, 9.2, 9.8, 10.3], "bonds_at_the_saddle": "Ta–Cl 2.43 Å", "log10_prefactor": 12.8}, {"step": "TaCl2* → TaCl* + Cl*", "rev-vdW-DF2": [-0.12, 0.22, 10.3, 10.7, 11.0], "r²SCAN+rVV10": [-0.21, 0.2, 10.5, 10.8, 11.1], "optB88-vdW": [-0.08, 0.2, 10.4, 10.8, 11.1], "RPBE": [-0.16, 0.05, 12.0, 12.1, 12.2], "bonds_at_the_saddle": "Ta–Cl 3.23 Å", "log10_prefactor": 12.6}, {"step": "TaCl* → Ta* + Cl*", "rev-vdW-DF2": [1.25, 1.61, -4.9, -1.9, 0.2], "r²SCAN+rVV10": [1.31, 1.75, -6.4, -3.1, -0.8], "optB88-vdW": [1.29, 1.62, -5.0, -2.0, 0.1], "RPBE": [1.46, 1.8, -7.0, -3.6, -1.3], "bonds_at_the_saddle": "Ta–Cl 3.43 Å", "log10_prefactor": 12.2}, {"step": "Ta* → Ta(s)", "reaction_energy_eV": {"rev-vdW-DF2": -0.92, "r²SCAN+rVV10": -0.87, "optB88-vdW": -0.95, "RPBE": -0.74}}, {"step": "5/7 TaSi2(s) → 1/7 Ta5Si3(s) + Si*", "times": "2", "reaction_energy_eV": {"rev-vdW-DF2": 0.17, "r²SCAN+rVV10": 0.17, "optB88-vdW": 0.06, "RPBE": 0.13}}, {"step": "1/2 Ta(s) + Si* → 1/2 TaSi2(s)", "times": "2", "reaction_energy_eV": {"rev-vdW-DF2": -0.55, "r²SCAN+rVV10": -0.64, "optB88-vdW": -0.43, "RPBE": -0.53}}]}, {"dose": "SiH2Cl2", "sum": "2/7 Ta5Si3(s) + 9/2 SiH2Cl2(g) + 5 Cl* → 10/7 TaSi2(s) + 5/2 SiCl2(g) + 9 HCl(g)", "steps": [{"step": "SiH2Cl2(g) → SiH2Cl2*", "times": "9/2", "rev-vdW-DF2": [-0.88, 0.0, 4.9, 4.9, 4.8], "r²SCAN+rVV10": [-0.91, 0.0, 4.9, 4.9, 4.8], "optB88-vdW": [-0.73, 0.0, 4.9, 4.9, 4.8], "RPBE": [0.03, 0.03, 0.4, 0.6, 0.7]}, {"step": "SiH2Cl2* → SiHCl2* + H*", "times": "9/2", "rev-vdW-DF2": [-0.35, 0.04, 13.0, 13.1, 13.1], "r²SCAN+rVV10": [-0.46, 0.06, 12.9, 13.0, 13.0], "optB88-vdW": [-0.43, 0.05, 12.9, 13.0, 13.0], "RPBE": [-0.33, 0.06, 12.9, 12.9, 13.0], "bonds_at_the_saddle": "Si–H 2.03 Å", "log10_prefactor": 13.5}, {"step": "SiHCl2* → SiHCl* + Cl*", "times": "2", "rev-vdW-DF2": [-0.55, 0.23, 10.1, 10.5, 10.8], "r²SCAN+rVV10": [-0.6, 0.29, 9.4, 10.0, 10.3], "optB88-vdW": [-0.4, 0.33, 9.0, 9.6, 10.0], "RPBE": [-0.41, 0.29, 9.4, 10.0, 10.3], "bonds_at_the_saddle": "Si–Cl 2.40 Å", "log10_prefactor": 12.5}, {"step": "SiHCl2* → SiCl2* + H*", "times": "5/2", "rev-vdW-DF2": [-0.1, 0.2, 11.6, 11.9, 12.1], "r²SCAN+rVV10": [-0.12, 0.27, 10.8, 11.3, 11.6], "optB88-vdW": [-0.08, 0.22, 11.4, 11.7, 12.0], "RPBE": [-0.14, 0.22, 11.3, 11.7, 11.9], "bonds_at_the_saddle": "Si–H 2.21 Å", "log10_prefactor": 13.6}, {"step": "SiCl2* → SiCl2(g)", "times": "5/2", "rev-vdW-DF2": [2.0, 2.0, -3.7, -0.2, 2.2], "r²SCAN+rVV10": [2.32, 2.32, -7.0, -3.0, -0.1], "optB88-vdW": [1.97, 1.97, -3.4, 0.0, 2.4], "RPBE": [1.36, 1.36, 3.2, 5.5, 7.1], "log10_prefactor": 17.4}, {"step": "SiHCl* → SiCl* + H*", "times": "2", "rev-vdW-DF2": [-0.28, 0.02, 13.0, 13.1, 13.1], "r²SCAN+rVV10": [-0.35, 0.02, 13.0, 13.1, 13.1], "optB88-vdW": [-0.28, 0.03, 13.0, 13.0, 13.1], "RPBE": [-0.27, 0.01, 13.0, 13.1, 13.1], "bonds_at_the_saddle": "Si–H 1.98 Å", "log10_prefactor": 13.2}, {"step": "SiCl* → Cl* + Si*", "times": "2", "note": "Its top is the highest of several saddles.", "rev-vdW-DF2": [-0.1, 0.69, 5.1, 6.3, 7.2], "r²SCAN+rVV10": [-0.12, 0.84, 3.5, 5.0, 6.1], "optB88-vdW": [-0.16, 0.7, 4.9, 6.2, 7.1], "RPBE": [0.01, 0.87, 3.2, 4.8, 5.9], "bonds_at_the_saddle": "Si–Cl 2.25 Å", "log10_prefactor": 12.4}, {"step": "1/7 Ta5Si3(s) + Si* → 5/7 TaSi2(s)", "times": "2", "reaction_energy_eV": {"rev-vdW-DF2": -0.17, "r²SCAN+rVV10": -0.17, "optB88-vdW": -0.06, "RPBE": -0.13}}, {"step": "Cl* + H* → HCl*", "times": "9", "rev-vdW-DF2": [1.46, 1.56, -2.8, 0.1, 2.1], "r²SCAN+rVV10": [1.68, 1.75, -4.9, -1.6, 0.7], "optB88-vdW": [1.41, 1.54, -2.6, 0.3, 2.3], "RPBE": [1.14, 1.31, -0.2, 2.2, 4.0], "bonds_at_the_saddle": "Cl–H 1.39 Å", "log10_prefactor": 13.8}, {"step": "HCl* → HCl(g)", "times": "9", "rev-vdW-DF2": [0.24, 0.24, 11.7, 12.0, 12.2], "r²SCAN+rVV10": [0.24, 0.24, 11.8, 12.1, 12.3], "optB88-vdW": [0.28, 0.28, 11.3, 11.7, 12.0], "RPBE": [-0.01, 0.0, 13.0, 13.1, 13.1], "log10_prefactor": 14.2}]}]}, "competing_reactions": {"fastest_steps_of_each_reactant_and_ligand": {"TaCl5*": [{"step": "TaCl5* → TaCl4* + Cl*", "values": "as above"}, {"step": "TaCl5* + Si* → TaCl4* + SiCl*", "rev-vdW-DF2": [-0.32, 0.96, 3.2, 5.0, 6.3], "r²SCAN+rVV10": [-0.39, 1.11, 1.6, 3.7, 5.2], "optB88-vdW": [-0.21, 0.99, 3.0, 4.8, 6.1], "RPBE": [-0.43, 1.01, 2.7, 4.6, 5.9], "bonds_at_the_saddle": "Ta–Cl 2.44 Å, Cl–Si 2.75 Å", "log10_prefactor": 13.5}, {"step": "TaCl5* + SiH3* → TaCl4* + SiH3Cl*", "note": "In DFT further bonds parted beyond its top.", "rev-vdW-DF2": [0.1, 1.01, 2.5, 4.4, 5.7], "r²SCAN+rVV10": [0.11, 1.08, 1.8, 3.7, 5.2], "optB88-vdW": [0.23, 0.96, 3.0, 4.8, 6.0], "RPBE": [-0.02, 1.15, 1.0, 3.1, 4.6], "bonds_at_the_saddle": "Ta–Cl 2.61 Å, Cl–Si 2.57 Å", "log10_prefactor": 13.2}, {"step": "TaCl5* → TaCl5(g)", "rev-vdW-DF2": [1.81, 1.81, -0.1, 3.1, 5.3], "r²SCAN+rVV10": [1.86, 1.86, -0.6, 2.7, 4.9], "optB88-vdW": [1.66, 1.66, 1.6, 4.4, 6.4], "RPBE": [0.06, 0.06, 13.0, 13.1, 13.1], "log10_prefactor": 19.0}], "SiH2Cl2*": [{"step": "SiH2Cl2* → SiHCl2* + H*", "values": "as above"}, {"step": "SiH2Cl2* → SiH2Cl* + Cl*", "rev-vdW-DF2": [-0.64, 0.25, 10.0, 10.4, 10.8], "r²SCAN+rVV10": [-0.75, 0.23, 10.1, 10.6, 10.9], "optB88-vdW": [-0.57, 0.29, 9.5, 10.0, 10.4], "RPBE": [-0.5, 0.25, 10.0, 10.4, 10.7], "bonds_at_the_saddle": "Si–Cl 2.61 Å", "log10_prefactor": 12.6}, {"step": "SiH2Cl2* → SiH2Cl2(g)", "rev-vdW-DF2": [0.88, 0.88, 7.8, 9.4, 10.4], "r²SCAN+rVV10": [0.91, 0.91, 7.5, 9.1, 10.2], "optB88-vdW": [0.73, 0.73, 9.4, 10.7, 11.6], "RPBE": [-0.03, 0.0, 13.0, 13.1, 13.1], "log10_prefactor": 17.1}]}, "the_precursor_alone": {"about": "One dose and purge of the precursor on the clean face at 400 °C, in rev-vdW-DF2's simulation.", "gases_given_off_less_taken_up_per_nm2": {"TaCl5(g)": -15, "TaCl4(g)": 14, "SiCl2(g)": 4.4, "SiCl4(g)": 0.24}, "left_on_each_nm2": {"Si*": 1.4, "SiCl*": 0.67}, "one_of_its_routes": "TaCl5(g) → TaCl4(g) + Cl*", "steps": [{"step": "TaCl5(g) → TaCl5*", "values": "as above"}, {"step": "TaCl5* → TaCl4* + Cl*", "values": "as above"}, {"step": "TaCl4* → TaCl4(g)", "rev-vdW-DF2": [2.58, 2.58, -8.3, -3.7, -0.5], "r²SCAN+rVV10": [2.52, 2.52, -7.6, -3.1, 0.0], "optB88-vdW": [2.4, 2.4, -6.3, -2.1, 0.9], "RPBE": [0.94, 0.94, 9.3, 10.8, 11.9], "log10_prefactor": 19.0}]}, "by_thermodynamics": {"about": "Each reactant's most favourable overall reaction by itself or with the film, whatever its rate, among the calculated solids and this network's gases, by rev-vdW-DF2's free energy at 300 °C.", "TaCl5": {"reaction": "1.321 TaSi2(s) + TaCl5(g) → 0.4643 Ta5Si3(s) + 5/4 SiCl4(g)", "electronic energy, and free energy at 200, 300 and 400 °C with each gas at 1 bar, in eV": {"rev-vdW-DF2": [-0.11, -0.18, -0.19, -0.21], "r²SCAN+rVV10": [-0.38, -0.45, -0.47, -0.48], "optB88-vdW": [-0.13, -0.2, -0.21, -0.22], "RPBE": [-0.15, -0.22, -0.24, -0.25]}, "agreement": "The functionals agree on the sign at 300 °C, where they differ by up to 0.28 eV, or 101% of its mean size."}, "SiH2Cl2": {"reaction": "SiH2Cl2(g) → 1/2 Si(s) + 1/2 SiCl4(g) + H2(g)", "electronic energy, and free energy at 200, 300 and 400 °C with each gas at 1 bar, in eV": {"rev-vdW-DF2": [-0.11, -0.29, -0.31, -0.35], "r²SCAN+rVV10": [-0.09, -0.27, -0.3, -0.33], "optB88-vdW": [-0.08, -0.26, -0.29, -0.32], "RPBE": [0.05, -0.13, -0.16, -0.19]}, "agreement": "The functionals agree on the sign at 300 °C, where they differ by up to 0.15 eV, or 57% of its mean size."}}, "decomposition_in_the_gas": {"method": "Single points in Gaussian bases in our DFT code, on PBE0-D3(BJ) structures, for the single steps that a search with the learned potential OrbMol-v2 found likeliest. Saddles have transition-state theory's rates, and bonds that break without one a ceiling, from rejoining at every collision. The rates are for 10 Pa of the vapour in 100 Pa of N2, and are forward ones alone, so less is lost where the products rejoin. Surfaces, chains and routes of several steps aren't counted, and can be far faster. Against 5 measured rates of silanes' and aluminium alkyls' eliminations at high pressure, the rates were off by a mean factor of 18.1 in ωB97M-V, 19.8 in PBE0-D3(BJ) and 86.0 in r²SCAN-D4. As free-energy barriers, in ωB97M-V, 8 differences between them of over 0.2 eV (0.68 on average) were 29% off, and 100% had the right sign. So ωB97M-V missed our pass mark (tenfold, with differences under 50% off and 85% right in sign). No transition metal's rate was checked, nor the slowing at low pressure. These rates aren't in the simulation.", "TaCl5": {"fastest_at_400_°C": "TaCl5 → TaCl4 + Cl", "log10 of a ceiling on the calculated channels' forward rate per second at 200, 300 and 400 °C": {"ωB97M-V": [-20.1, -13.6, -9.1], "PBE0-D3(BJ)": [-21.3, -14.6, -9.9], "r²SCAN-D4": [-22.6, -15.7, -10.8], "ωB97M(2)": [-21.2, -14.5, -9.9], "CCSD(T)": [-20.7, -14.1, -9.5]}}, "SiH2Cl2": {"fastest_at_400_°C": "SiH2Cl2 → SiHCl + HCl", "log10 of the calculated channels' forward rate per second at 200, 300 and 400 °C": {"ωB97M-V": [-18.9, -13.3, -9.4], "PBE0-D3(BJ)": [-17.4, -12.1, -8.4], "r²SCAN-D4": [-18.2, -12.7, -8.9], "ωB97M(2)": [-19.7, -14.0, -10.0], "CCSD(T)": [-19.3, -13.6, -9.7]}}}}, "simulated_growth": {"about": "Simulated every 25 °C. Growth is the metal's atoms a nm² in the last cycle, and counts from 0.15. It's unlimited, as in chemical vapour deposition, if it's over 30 or if a dose of the precursor by itself still deposits over a quarter as much after 200 to 1,900 s of it, on the shared steps, which lack any traps or routes that this cycle's add. That deposit may then still be changing, by tenfold or more. What one reactant deposits otherwise is named at about that share, and etching is a net loss of the metal. Such rates assume an endless supply of gas. Self-limited growth needn't be saturated, since the cycle may clear the residues that stop a reactant by itself. A window is where growth is self-limited, the metal's share of the deposit is within 9 at.% of the film's, the precursor doesn't go on depositing with its residues, and no foreign solid is named. One is named only if it's favoured at the end of every dose (in unlimited growth, of the precursor's), among the elements and the incomplete set of compounds, nearly all binary, that were calculated. The face also has to hold over one atom a nm² of each of its foreign elements, even if only in whole ligands, so a solid may be favoured within a window too. Of several, the one that gains most for each of its atoms is named, though another may be more stable. All four functionals put every checked deposition from a halide, a carbonyl or RuO4 too far uphill, by about half of its enthalpy's mean size, so a lack of growth, or etching, may be false even where they agree.", "doubt": "In rev-vdW-DF2 at 400 °C a dose converts or removes nearly all of the main solid in the one layer within reach, so with a deeper reach it might go on. Near or below the simulated amounts of Cl*, Si* and SiCl*, DFT's layers rebuild the face or react, so their saturation is unsure, and a real face may go on reacting.", "rev-vdW-DF2": {"outcomes": {"50 to 300 °C": "no growth of TaSi2", "400 to 450 °C": "self-limited growth; a dose converts or removes nearly all of the main solid within reach, so the amounts may depend on that assumed depth", "475 to 650 °C": "etching; a dose converts or removes nearly all of the main solid within reach, so the amounts may depend on that assumed depth"}, "°C": [100, 150, 200, 250, 300, 350, 400], "Ta in a cycle": [0, 0, 0, 0, 0.061], "Si in a cycle": [0, 0, 0, 0], "Ta from the precursor alone": [0, 0, 0, 0, -0.033, "etches all within reach", "etches all within reach"], "at_300_°C_where_the_cycles_give_no_growth": {"most_limiting_step": "TaCl* → Ta* + Cl*, in the dose and purge of TaCl5. Its barrier on the bare face is 1.61 eV. Made ten times faster both ways, it raises the growth a few cycles later from 0.061 to 0.37, the most of 20 tried that pile up no residue. Over the last 20 of 200 more cycles the mean growth is 0.37 with that haste, and 0.061 without. It makes a bare adatom, which real growth may not need."}}, "r²SCAN+rVV10": {"outcomes": {"50 to 375 °C": "no growth of TaSi2", "400 °C": "no growth of TaSi2; a dose converts or removes nearly all of the main solid within reach, so the amounts may depend on that assumed depth", "425 to 650 °C": "etching; a dose converts or removes nearly all of the main solid within reach, so the amounts may depend on that assumed depth"}, "°C": [100, 150, 200, 250, 300, 350, 400], "Ta in a cycle": [0, 0, 0, 0, 0, 0, 0], "Si in a cycle": [0, 0, 0, 0, 0, 0, 0], "Ta from the precursor alone": [0, 0, 0, 0, -0.04, "etches all within reach", "etches all within reach"], "at_400_°C_where_the_cycles_give_no_growth": {"most_limiting_step": "Cl* + H* → HCl*, in the dose and purge of SiH2Cl2. Its barrier on the bare face is 1.75 eV. Made ten times faster both ways, it raises the growth a few cycles later from -0.002 to 0.0074, the most of 21 tried that pile up no residue. Over the last 20 of 200 more cycles the mean growth is 0.0074 with that haste, and -0.002 without."}}, "optB88-vdW": {"outcomes": {"50 to 300 °C": "no growth of TaSi2", "375 to 400 °C": "self-limited growth; a dose converts or removes nearly all of the main solid within reach, so the amounts may depend on that assumed depth", "425 to 650 °C": "etching; a dose converts or removes nearly all of the main solid within reach, so the amounts may depend on that assumed depth"}, "°C": [100, 150, 200, 250, 300, 350, 400], "Ta in a cycle": [0, 0, 0, 0, 0.04, 0.8], "Si in a cycle": [0, 0, 0, 0, 0.081, 1.6], "Ta from the precursor alone": [0, 0, 0, 0, -0.059, "etches all within reach", "etches all within reach"], "at_300_°C_where_the_cycles_give_no_growth": {"most_limiting_step": "TaCl* → Ta* + Cl*, in the dose and purge of TaCl5. Its barrier on the bare face is 1.62 eV. Made ten times faster both ways, it raises the growth a few cycles later from 0.04 to 0.32, the most of 18 tried that pile up no residue. Over the last 20 of 200 more cycles the mean growth is 0.32 with that haste, and 0.04 without. It makes a bare adatom, which real growth may not need."}}, "RPBE": {"outcomes": {"50 to 650 °C": "no growth of TaSi2"}, "°C": [100, 150, 200, 250, 300, 350, 400], "Ta in a cycle": [0, 0, 0, 0, 0, 0.0053, 0.0076], "Si in a cycle": [0, 0, 0, 0, 0, 0.011, 0.015], "Ta from the precursor alone": [0, 0, 0, 0, 0, 0.008, 0.013], "at_400_°C_where_the_cycles_give_no_growth": {"most_limiting_step": "TaCl5* → TaCl4* + Cl*, in the dose and purge of TaCl5. Its barrier on the bare face is 0.24 eV. Made ten times faster both ways, it raises the growth a few cycles later from 0.0076 to 0.059, the most of 16 tried that pile up no residue. Over the last 20 of 200 more cycles the mean growth is 0.059 with that haste, and 0.0076 without."}}, "rev-vdW-DF2, if every adsorbate crowds every other": {"50 to 325 °C": "no growth of TaSi2", "400 °C": "self-limited growth; a dose converts or removes nearly all of the main solid within reach, so the amounts may depend on that assumed depth", "425 °C": "no growth of TaSi2; a dose converts or removes nearly all of the main solid within reach, so the amounts may depend on that assumed depth", "450 to 650 °C": "etching; a dose converts or removes nearly all of the main solid within reach, so the amounts may depend on that assumed depth"}, "rev-vdW-DF2, if a metal atom can join or leave the film with one halogen, as at a kink": {"50 to 75 °C": "no growth of TaSi2", "350 to 400 °C": "self-limited growth; a dose converts or removes nearly all of the main solid within reach, so the amounts may depend on that assumed depth", "425 °C": "no growth of TaSi2; a dose converts or removes nearly all of the main solid within reach, so the amounts may depend on that assumed depth", "450 to 650 °C": "etching; a dose converts or removes nearly all of the main solid within reach, so the amounts may depend on that assumed depth"}}, "one_simulated_cycle": {"about": "Only the largest amounts are given.", "doses": [{"dose": "TaCl5", "gases_given_off_less_taken_up": {"TaCl5(g)": -14, "TaCl4(g)": 12, "SiCl2(g)": 8.3}, "left_after_its_purge": {"Cl*": 5.1, "Si*": 3.0, "SiCl*": 0.97, "TaCl*": 0.097}, "change_in_solids": {"TaSi2(s)": -2.9, "Ta5Si3(s)": 0.88}}, {"dose": "SiH2Cl2", "gases_given_off_less_taken_up": {"SiH2Cl2(g)": -7400, "H2(g)": 7400, "SiCl2(g)": 7400, "HCl(g)": 14, "SiHCl3(g)": 11, "SiCl4(g)": 0.47, "TaCl5(g)": 0.13}, "left_after_its_purge": {"Si*": 9.0, "Cl*": 2.2}, "change_in_solids": {"TaSi2(s)": 4.4, "Ta5Si3(s)": -0.88}}]}, "simulated_window_up_to_400_°C": {"rev-vdW-DF2": "325 to 400 °C", "r²SCAN+rVV10": "none", "optB88-vdW": "325 to 400 °C", "RPBE": "none", "agreement": "The functionals disagree on whether there is one.", "rev-vdW-DF2, if every adsorbate crowds every other": "350 to 400 °C", "rev-vdW-DF2, if a metal atom can join or leave the film with one halogen, as at a kink": "100 to 400 °C"}}